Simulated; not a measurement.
{"formula": "Ag2SnTe2S", "space_group": "Cmc2_1", "property": "lattice thermal conductivity", "of": {"temperature_K": 600}, "method": {"name": "the phonons' Boltzmann equation with three-phonon, four-phonon and isotope scattering, and wave-like tunnelling between branches, on forces from r²SCAN+rVV10", "program": "The DFT code, phono3py 4.13 and FourPhonon 1.3, with our own scripts for the force constants", "known_error": "In our tests near 300 K, some in PBEsol, crystals that were too anharmonic for this method or had imaginary modes came out at 0.3 to 4 times the measured value."}, "notes": ["Te and S are ordered here on sites with like surroundings, over which a real sample may mix them at random. The conductivity is the ordered model's. Scattering by disorder is left out, so the disordered alloy's may be several times lower, above all where it mixes unlike masses.", "Wavevectors q are in the reciprocal axes of the conventional cell.", "The values leave out spin–orbit coupling.", "The remaining notes are on the crystal's structure and ground state.", "r²SCAN+rVV10 puts Cu's and Ag's filled d levels too high, so such a compound's gap is typically 0.6 to 1.1 eV too narrow, and can close."], "caution": "Some of these results are doubtful; see the notes after them.", "structure": {"cell": {"a": 13.343, "b": 7.507, "c": 7.085}, "sites": [["Ag", "8b", 0.1448, 0.1743, 0], ["Sn", "4a", 0, 0.3425, 0.4975], ["Te", "8b", 0.1694, 0.1762, 0.6142], ["S", "4a", 0, 0.3503, 0.1368]], "relaxed_in": "r²SCAN+rVV10", "starting_structure": "a calculated one from the Alexandria database"}, "values": {"conductivity_W_per_m_K": null}, "ground_state": {"method": "r²SCAN+rVV10", "program": "dft", "energy_above_hull_meV_per_atom": 72, "magnetic_order": "none"}, "notes_on_the_results": {"notes": ["The conductivity isn't settled, since in displacements as large as thermal motion's at 600 K the cubic forces are 34.8% of the harmonic ones, and we trust force constants of the lattice at rest only up to 30%. The fitted force constants give no imaginary phonon.", "Its phonons' widths are on average 21.1% of their frequencies, counting none as over 100%, where we trust this perturbation theory only up to 8%. Without four-phonon scattering, whose calculated rates are unsure once they are so high, the mean width would be 9.5%. The solution itself came to 0.29 W/(m K), as a mean over directions. That and the figures below may be far off, and count as no values. In our tests, crystals that were too anharmonic mostly came out at 0.4 to 0.9 times their measured conductivities, but CuI at 4 times. The force constants were fitted to the forces in 118 randomly displaced supercells, without the long-range forces of Born charges, for which the crystal's gap in r²SCAN+rVV10 is too narrow.", "By direction, the solution came to 0.26 W/(m K) along a, 0.29 along b and 0.31 along c.", "The heat capacity is 1.39 MJ/(m³ K). In displacements as large as classical thermal motion's, the cubic forces are 35% of the harmonic ones. The strongest bonds set that figure, which says little of a loosely held atom. Over all the modes, most of which carry little heat, the phonons' widths are on average 21.1% of their frequencies, and would be 9.5% without four-phonon scattering. Four-phonon collisions make 44% of the scattering of those that carry the heat.", "Half of the heat is carried by phonons below 16 cm⁻¹, and nine tenths below 72, in a spectrum that reaches 296 and whose widest gap runs from 219 to 248. Half is carried by free paths of over 8.3 nm, in modes that hold 0.40% of the heat capacity. Half is carried by phonons that are faster than 1.2 km/s, and half by those that live longer than 6.5 ps. These medians follow whichever modes still carry the heat, so more scattering can raise them.", "By frequency, in steps of 10 cm⁻¹ from zero, the shares of the heat are 24, 37, 9, 7, 3, 5, 3, 5 and 1%, with 5% above 90. By branch, counted from the lowest at each wavevector, the first 6 carry 29, 32, 6, 1, 2 and 4%, and the other 30 together 26%.", "These are the 8 modes with the largest shares of the heat on this mesh of 810 wavevectors, each with its number of equivalent wavevectors, its frequency, speed and lifetime, and their joint share: branch 2 at q = (0, 0, 1/9), ×2, 7 cm⁻¹, 1.4 km/s, 48 ps, 3.8%; branch 1 at q = (0, 1/9, 1/9), ×4, 10 cm⁻¹, 1.3 km/s, 27 ps, 3.4%; branch 2 at q = (1/5, 0, 0), ×2, 7 cm⁻¹, 1.3 km/s, 46 ps, 3.4%; branch 1 at q = (0, 1/9, 0), ×2, 6 cm⁻¹, 1.2 km/s, 58 ps, 3.2%; branch 2 at q = (1/5, 1/9, 1/9), ×8, 14 cm⁻¹, 1.4 km/s, 12 ps, 3.2%; branch 2 at q = (0, 1/9, 1/9), ×4, 12 cm⁻¹, 1.6 km/s, 18 ps, 3.2%; branch 1 at q = (0, 0, 1/9), ×2, 6 cm⁻¹, 1.2 km/s, 44 ps, 2.6%; branch 1 at q = (1/5, 0, 0), ×2, 7 cm⁻¹, 1.3 km/s, 36 ps, 2.5%. The modes nearest Γ also stand for the longer waves that the mesh misses, so their shares, and those of the lowest frequencies, depend on the mesh. The four-phonon rates are sampled at random, so the lifetime and share of a mode that is scattered mostly that way can be far off.", "It would be 62% higher without four-phonon scattering, the same with one isotope of each element, and the same by relaxation times, which treat every collision as resisting the flow. Tunnelling between modes gives 55% of it, or 0.16 W/(m K), which is left out of the shares of the heat above. Our own correction for the longest sound waves, which phono3py's mesh samples poorly, gives 7% of the conductivity. In grains of 100 nm, whose walls scatter every phonon, it is 0.27 W/(m K), or 93% as much. That includes 0.16 W/(m K) of tunnelling, which was calculated again with the walls' scattering added to the modes' widths. Of the heat in those grains, tunnelling aside, half is carried below 18 cm⁻¹ and nine tenths below 76, and the lowest three branches carry 62%. With tunnelling, the conductivity within such a grain is 0.24 W/(m K) along a, 0.27 along b and 0.29 along c. Tunnelling isn't calculated again for the mean values without four-phonon scattering and with one isotope of each element, but is held at 0.16 W/(m K).", "By the fitted force constants, the lowest optical mode at Γ is 22 cm⁻¹, moving the atoms mostly along a, with 61% of its kinetic energy on Ag and 31% on Te; and the lowest mode of the waves that double the cell, at q = (1/2, 1/2, 0), is 12 cm⁻¹, with 56% of its kinetic energy on Ag and 35% on Te. Under 40 cm⁻¹ the fit can be off by tens of cm⁻¹, and can hide a weak instability. A mode can be low because its atoms are heavy, so these shares needn't show which atom is held most loosely.", "At 600 K its phonons are strongly damped. Heat then also shifts their frequencies, which is left out, and can change the value by a third or more.", "A separate calculation of its harmonic spectrum, by frozen waves, found no imaginary mode at its own wavevectors."]}, "run_times": {"this_property": ["Drawing of randomly displaced supercells: 1 s on 4 vCPUs (Intel Xeon).", "r²SCAN+rVV10 single point, 122 runs: from 20 s (36 atoms, 16 k-points) to 86 s (60 atoms, 36 k-points) on 16 vCPUs (AMD EPYC), summing to 81 min.", "phono3py and FourPhonon, phonon Boltzmann transport with three-phonon scattering and randomly sampled four-phonon processes, after a fit of force constants to given forces (12 atoms, 810 three-phonon q-points): 4.0 min on 16 vCPUs (AMD EPYC).", "Together these used 23 vCPU-hours."]}}